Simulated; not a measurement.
{"formula": "Ba4Pd2Pt", "space_group": "I-42d", "property": "Bader charges", "method": {"name": "r²SCAN, with Bader's analysis of the density", "program": "our DFT code", "known_error": "In our tests on over 100 crystals, our DFT code's and VASP's mean charges of an element differed by 0.01 e in the median, and by about 0.3 e at most, in perchlorates, where our DFT code's match a calculation with all the electrons."}, "notes": ["A Bader charge is not an oxidation state: in a salt it's usually smaller, and in an alloy it also counts how the atoms share the space.", "Our own script averages the atoms' charges, and gives any maximum of the density on a bond between two like atoms of a non-metal or metalloid to those atoms.", "Electrons between the atoms, as in an electride, count as an atom's unless the density has a maximum there.", "The values leave out spin–orbit coupling."], "values": {"mean_charges_e": {"Ba": 1.13, "Pd": -1.45, "Pt": -1.64}, "mean_basin_volumes_Å3": {"Ba": 29.2, "Pd": 38.1, "Pt": 39.6}}, "structure": {"cell": {"a": 9.763, "c": 9.756}, "sites": [["Ba", "16e", 0.0608, 0.1889, 0.3105], ["Pd", "8d", 0.3769, 0.25, 0.125], ["Pt", "4a", 0, 0, 0]], "relaxed_in": "r²SCAN", "starting_structure": "a calculated one from the Alexandria database"}, "ground_state": {"method": "r²SCAN", "program": "our DFT code", "energy_above_hull_meV_per_atom": 36, "magnetic_order": "none"}, "run_times": {"this_property": ["Our DFT code, r²SCAN single point with Bader charges (14 atoms, 192 k-points): 51 s on 4 vCPUs (AMD EPYC)."]}}